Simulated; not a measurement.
{"formula": "Sr2NbO3N", "space_group": "Cmcm", "property": "large polarons", "method": {"name": "r²SCAN, by Fröhlich's model and Feynman's solution of it, from the band masses, the Born charges and the vibrations at Γ", "program": "dft", "known_error": "In our tests on six simple semiconductors and halides, the electrons' coupling lay within 20% of the value that follows from measurements in five (listed by Devreese, arXiv:cond-mat/0004497) and was half of it in CuCl (whose measured phonon we took from memory), and holes, edges of d or f bands and compounds of Pb, Bi or Po weren't tested."}, "notes": ["Masses are in electron masses, at the polar phonons' energy from each band edge, and α is the Fröhlich coupling. The model leaves out short-range forces, which can trap a carrier whatever its α.", "Here k is in the reciprocal vectors of the cell that is given."], "caution": "Some of these results are doubtful; see the notes after them.", "structure": {"cell": {"a": 12.493, "b": 5.794, "c": 5.724}, "sites": [["Sr", "8g", 0.144, 0.2265, 0.25], ["Nb", "4c", 0, 0.7305, 0.25], ["O", "4a", 0, 0, 0], ["O", "8g", 0.1609, 0.7747, 0.25], ["N", "4b", 0, 0.5, 0]], "relaxed_in": "r²SCAN", "starting_structure": "a calculated one from the Open Quantum Materials Database"}, "values": {"electron_frohlich_coupling": null, "electron_polaron_binding_meV": null, "electron_polaron_mass_m_e": null, "hole_frohlich_coupling": null, "hole_polaron_binding_meV": null, "hole_polaron_mass_m_e": null, "mean_longitudinal_polar_phonon_meV": null}, "ground_state": {"method": "r²SCAN", "program": "dft", "energy_above_hull_meV_per_atom": 0, "magnetic_order": "none"}, "notes_on_the_results": {"notes": ["A vibration at Γ is imaginary, at 137i cm⁻¹, so the crystal would distort. That vibration's kinetic energy is 43% O, 35% Nb and 22% N.", "ε∞ is 5.73. What follows is for the undistorted crystal, and leaves out any vibration that stays imaginary with the long wave's own field. By the others, 1/ε∞ − 1/ε₀, as a mean over directions, is 0.204. The longitudinal polar modes that screen most lie between 6 and 100 meV. One mean stands for them only roughly. Of all this, only ε∞ counts as a value.", "Electrons, at the zone-boundary point k = (1, 0, 0): the conductivity mass is 0.31, and α uses ⟨√m⟩² = 0.42. Summed over the polar modes, α is 2.89, and with a mean phonon of 41 meV the length √(ħ/2mω) is 14.9 Å. The polaron is bound by 122 meV, and its mass is 0.94. With the band's anisotropy, the coupling is taken to add to the polaron's mass as α = 4.47 would in a round band. By direction and band, the masses run from about 0.16 to 5.2 or more, so one mass stands for them only roughly. At 0.50 Å⁻¹ from this edge the band is still within 0.01 eV of it, where even the heaviest fitted mass would put it 0.18 eV away. So the band is flatter along that way than the model takes it to be, or has another valley there, and these carriers' values are rough. None of these numbers for the electrons counts as a value, since the crystal would distort.", "Holes, at Γ: the conductivity mass is 0.46, and α uses ⟨√m⟩² = 0.69. Summed over the polar modes, α is 3.61, and with a mean phonon of 42 meV the length √(ħ/2mω) is 11.5 Å. The polaron is bound by 158 meV, and its mass is 3.6. With the band's anisotropy, the coupling is taken to add to the polaron's mass as α = 6.19 would in a round band. By direction and band, the masses run from about 0.20 to 8.9 or more, so one mass stands for them only roughly. The polaron's mass is unsure, since at so strong a coupling it rises steeply with any error in α, and the carrier may trap itself. At 0.50 Å⁻¹ from this edge the band is still within 0.01 eV of it, where even the heaviest fitted mass would put it 0.11 eV away. So the band is flatter along that way than the model takes it to be, or has another valley there, and these carriers' values are rough. None of these numbers for the holes counts as a value, since the crystal would distort.", "With so narrow a calculated gap, ε∞ and a light band's mass can be far off, and the polarons' values with them.", "The remaining notes are on the crystal's structure and ground state.", "At its size, the gap in r²SCAN is typically 20 to 40% too narrow, by our tests, and can be under half the real one."]}, "run_times": {"this_property": ["r²SCAN DFPT Γ-point phonons, permittivity and Born charges with their ground state (14 atoms, 120 k-points, 675-point k-mesh for the density and further k-points of its own for the field's response): 2.3 min on 16 vCPUs (AMD EPYC).", "r²SCAN single point with band energies, 2 runs (14 atoms, 120 k-points, bands at 56 k-points): 7 s each on 16 vCPUs (AMD EPYC).", "Together these used 40 vCPU-minutes."]}}